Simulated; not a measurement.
{"defect": "interstitial O", "place": "3.5 Å into the amorphous HfO₂ from interface 3, the second interface of SiO₂ with HfO₂", "stack": "HfO₂/SiO₂ on Si(110)", "series": ["interstitial O in a stack of HfO₂/SiO₂ on Si(110), by its depth at interface 3, the second interface of SiO₂ with HfO₂"], "model": "The clean cell has 290 atoms and is 10.9 × 11.5 Å in the plane. It repeats 15 Å of Si, 5 Å of amorphous SiO₂, 10 Å of amorphous HfO₂ and 5 Å of amorphous SiO₂, with no vacuum. The cell is a periodic stack of 15 Å of Si(110), at its own r²SCAN lattice in the plane, and 10 Å of amorphous HfO₂, of about 8.9 g/cm³, with 5 Å of amorphous SiO₂ between them on each side. The channel's two faces have 20 Si–O and 4 Si–H bonds. The film has just enough oxygen to close every shell. The learned potentials NEP89 and PET-MAD melted the film and cooled it over about 160 ps, with restraints that kept the faces' chosen bonds, the layers and a small dipole, and kept it from crystallising. It was chosen from several such quenches for a clean gap and a weak field in the channel, in r²SCAN. r²SCAN made and undid 24 defects in it, to let it settle, and relaxed its atoms and its period. A real interface has many local structures, and this is only one model.", "method": "Plane-wave PAW DFT in our DFT code, with waves that fade out about a cutoff of 510 eV and end at 561, the one k-point (¼, ¼, ¼) and 0.01 eV of Gaussian smearing. The meta-GGA r²SCAN and the screened hybrid HSE06 each relaxed all the atoms, at a fixed lattice. The learned potential PET-MAD, which knows no charge, relaxed 74 starts near this site and proposed 32 forms. Rough neutral single points, and then the relaxed states' orbitals, suggested which charges could be stable with the Fermi level between about -1.6 and 2.7 eV on HSE06's scale below. No charge past ±4 was tried, nor past ±2 in a cell that differs from the clean one only by an O atom or an added H. r²SCAN relaxed the likeliest forms, and some that were built by rule, with the charge +1, 0, −1 or −2. In each charge that it held, it also relaxed any new form among the lowest two that another learned potential found from those forms and 32 or more distortions. That search had two rounds, whose starts and forms are counted together, repeats included. The second had more and other distortions, and handed up to twice as many forms to r²SCAN. HSE06 relaxed the lowest of them and further starts, with the charge +1, 0, −1 or −2. Each charge's lowest state was then solved again, in every functional, with a free spin and a search for lower electronic states. A charge counts only if it stays at the defect. Its periodic images are removed by this study's own solution of Komsa and Pasquarello's model, with a Gaussian charge and a fitted dipole between layers of calculated permittivity, lined up at the far atoms. As a check, HSE06 relaxed each state again in a cell of twice the area, without that search. A layer's band edges are calculated apart, in the same functional on a k-mesh, and lined up by the potential at its inner atoms. They are the bulk material's, and lack a thin layer's confinement, though a monolayer's are those of the lone sheet. A crystal's have r²SCAN's shift from spin–orbit coupling, which nothing else has, and a glass's lie in the tails of its bands. No energy has vibrations or temperature.", "known_errors": "Against 10 measured levels of dangling bonds at Si and SiC under SiO₂, HSE06 was 0.58 eV off on average (28% of the gap). That failed our check, as it did no better between like cases than predicting no change. On Si its +1/0 levels were on average 0.31 eV too low (28%), and its 0/−1 levels 0.13 eV too high (12%). On SiC those of a C adatom over a second-layer C, which may not be the measured centre, were 2.01 eV too high (62%). Against 46 measured levels of main-group defects in bulk crystals, placed in the middle of such stacks' channels, HSE06 gave a value for 43, and was 0.13 eV off on average (7% of the gap). That missed our marks, but beat predicting no change between like cases. Against 24 measured levels of transition metals placed likewise, HSE06 was 0.18 eV off on average (13% of the gap). That passed our check. Against 9 measured levels in insulators, which are less surely assigned, HSE06 gave a value for 7, and was 0.54 eV off on average (8% of the insulator's calculated gap), mostly too low. That missed our marks, but beat predicting no change between like cases. Against 36 measured valence offsets at insulators, HSE06 was 0.73 eV off on average (36% of their size), mostly too low. That missed our marks, but beat predicting no change between like cases. HSE06's isotropic hyperfine couplings were a median of 22% from 9 measured ones. That missed our marks, but beat predicting no change between like cases. This stack's HSE06 barrier for holes from Si into amorphous SiO₂, as a mean over its interfaces, is 0.91 eV (20%) under the median of 4 laboratories' measurements. This stack's HSE06 barrier for holes from amorphous HfO₂ into amorphous SiO₂, as a mean over its interfaces, is 0.26 eV (25%) under the median of 2 laboratories' measurements. This stack's HSE06 barrier for electrons from the valence edge of Si into amorphous SiO₂, as a mean over its interfaces, is 0.33 eV (8%) under the median of 2 laboratories' measurements. A 4×4 k-mesh moved r²SCAN's formation energies of seven defects by up to 0.03 eV (about 1%) in a stack on Si that is 12 Å wide, and a Si vacancy's by 0.18 eV (about 5%) in one of 11 Å. The search for forms had one round unless the method says two, and it can miss a lower one, above all in a glass. After one round, a harder search put some charge over 0.1 eV lower in r²SCAN in 18 of 70 random defects, by 0.55 eV on average (19% of those formation energies) and up to 1.3. After two, a third round did so in 8 of 50 others, by 0.47 eV on average (23% of those formation energies) and up to 1.0. A state with fewer than two unpaired electrons had our DFT code's light search for lower electronic states, and its standard one lowered none of 180 such states. In 139 defects, VASP's r²SCAN levels on the same structures differed by 0.02 eV on average (0.8% of the first layer's HSE06 gap).", "notes": ["In HSE06's charge 0 the added atom has displaced one of the stack's own, which leaves O191 as the interstitial. ", "The defect may have further levels in its own layer's wider gap, since a charge whose orbital lies in the bands of Si can't be kept on it here.", "In charge −2 it lies 0.7 Å into the amorphous SiO₂ from interface 3, the second interface of SiO₂ with HfO₂.", "At a level outside the gap of Si, one of the two charges would in time give its carrier to those bands. It stays at the defect here, since this thin cell's gap is wider or its own atoms hold it."], "conventions": "Edges, levels and orbitals count from each functional's own valence edge of Si, where that layer comes nearest to the defect. A formation energy has the Fermi level there, and exchanges atoms with O₂ molecules. Atoms keep their numbers in the clean stack. The near atoms' places count from the defect's centre, with z across the layers. Each is at its periodic image nearest that, so a bond may cross the cell's edge. An IAO charge is an atom's charge in our DFT code's intrinsic atomic orbitals. A distortion includes any shift of whole layers against each other, which so small a cell can exaggerate.", "band_edges_eV": {"HSE06": {"Si": {"valence": 0.0, "conduction": 1.13}, "amorphous HfO₂": {"valence": -2.59, "conduction": 2.97}, "amorphous SiO₂": {"valence": -3.24, "conduction": 4.23}}, "HISS": {"Si": {"valence": 0.0, "conduction": 1.41}, "amorphous HfO₂": {"valence": -2.96, "conduction": 3.4}, "amorphous SiO₂": {"valence": -3.72, "conduction": 4.82}}, "TASK": {"Si": {"valence": 0.0, "conduction": 1.0}, "amorphous HfO₂": {"valence": -2.34, "conduction": 2.98}, "amorphous SiO₂": {"valence": -2.99, "conduction": 5.51}}, "r²SCAN": {"Si": {"valence": 0.0, "conduction": 0.76}, "amorphous HfO₂": {"valence": -2.1, "conduction": 2.35}, "amorphous SiO₂": {"valence": -2.68, "conduction": 3.68}}, "G₀W₀ from HSE06, in the bulk crystal, on HSE06's scale, with no like correction to the defect's levels": {"known_error": "G₀W₀'s edges aren't shown to be better than the hybrids'. It has no vertex terms or vibrations, its gap of Si is 1.41 eV, or 26% over the 1.12 measured at room temperature, and a start from r²SCAN made seven crystals' gaps 6 to 15% narrower.", "Si": {"valence": -0.55, "conduction": 0.86}}}, "lowest held charges as the Fermi level rises through the gap of Si": {"HSE06": ["−2"], "HISS": ["0", "−2"], "TASK": ["−2"], "r²SCAN": ["−2"]}, "charge_transition_levels": [{"charges": "0/−2", "eV": {"HSE06": -0.03, "HISS": 0.18, "TASK": -0.52, "r²SCAN": -0.37}, "against Si": {"under the valence edge": ["HSE06", "TASK", "r²SCAN"], "in the gap": ["HISS"]}, "in_HSE06": {"both_charges_can_be_the_lowest": true, "mass_weighted_distortion_angstrom_root_u": 24.9, "note": "The two charges differ in their bonds, so the distortion and any relaxation energy include that rebonding, which may have a barrier.", "from the edges of Si, eV": {"over_valence": -0.03, "under_conduction": 1.15}, "from the edges of amorphous HfO₂, eV": {"over_valence": 2.56, "under_conduction": 3.0}, "from the edges of amorphous SiO₂, eV": {"over_valence": 3.21, "under_conduction": 4.26}, "eV in a cell of twice the area": -0.02}}], "charge_states": [{"charge": "0", "formation_energy_eV": {"HSE06": 0.56, "HISS": 0.52, "r²SCAN": 0.42}, "in_HSE06": {"net_spin_moment_mu_B": 0, "atoms": [{"atom": "O291", "bonds_angstrom": {"Si214": 1.621, "Hf258": 1.933}, "bond_angles_degrees": [165.8], "iao_charge": -0.83}, {"atom": "O162", "bonds_angstrom": {"O191": 1.463, "Hf258": 2.156, "Hf259": 2.158}, "bond_angles_degrees": [71.5, 119.1, 169.2], "iao_charge": -0.45, "iao_charge_in_the_clean_stack": -0.8}, {"atom": "Si214", "bonds_angstrom": {"O139": 1.603, "O138": 1.608, "O261": 1.619, "O291": 1.621}, "bond_angles_degrees": [106.8, 108.7, 109.1, 109.3, 111.0, 111.8], "iao_charge": 1.81, "iao_charge_in_the_clean_stack": 1.81}, {"atom": "O191", "bonds_angstrom": {"O162": 1.463, "Hf258": 2.189, "Hf285": 2.249}, "bond_angles_degrees": [69.1, 95.5, 108.9], "iao_charge": -0.45, "iao_charge_in_the_clean_stack": -0.84}, {"atom": "Hf259", "bonds_angstrom": {"O124": 2.03, "O128": 2.121, "O182": 2.122, "O162": 2.158, "O290": 2.166, "O166": 2.171, "O222": 2.179}, "iao_charge": 1.51, "iao_charge_in_the_clean_stack": 1.54}], "new_bonds_angstrom": {"O162–O191": 1.46, "O162–Hf259": 2.16, "Si214–O291": 1.62, "Hf258–O291": 1.93}, "broken_bonds_angstrom": {"O162–Si214": 4.44, "O191–Hf259": 3.14}, "largest_move_of_a_host_atom_angstrom": {"within 5 Å": 3.02, "beyond": 0.28}, "included_correction_for_periodic_images_eV": 0.0, "near_atoms_angstrom": {"O291": [0.0, 0.0, 0.0], "Si214": [0.68, -0.41, 1.41], "Hf258": [-0.66, 0.05, -1.82], "O261": [0.11, -1.85, 1.87], "O138": [0.29, 0.64, 2.57], "O139": [2.28, -0.49, 1.3], "O158": [0.71, -1.42, -2.46], "O162": [0.42, 1.82, -2.41], "O279": [-2.17, 1.61, -1.57], "O157": [-1.9, -1.52, -2.11], "O271": [-3.26, 0.3, 0.3], "O154": [-2.09, 2.61, 0.83], "Si200": [-3.01, 1.78, -0.19], "O201": [-2.88, -2.16, 0.55], "O156": [3.59, -0.39, -1.16], "Si192": [0.61, 2.14, 3.08], "O191": [-0.53, 1.48, -3.47], "O182": [2.65, 2.61, -1.03], "O222": [0.98, 4.54, -0.79], "Hf259": [1.64, 3.58, -2.63], "Hf285": [-1.93, 3.19, -3.08], "O128": [-0.11, 4.65, -3.17], "O290": [3.54, 2.92, -3.44], "O166": [1.4, 3.42, -4.78], "O124": [2.76, 5.26, -2.9]}}, "change of HSE06's formation energy in a cell of twice the area, eV": -0.01, "higher_forms_without_the_electronic_search": {"r²SCAN": [{"eV_higher": 0.47, "net_spin_moment_mu_B": 0, "new_bonds_angstrom": {"O135–Hf282": 2.51, "O150–Hf238": 2.47, "O162–O191": 1.51, "O162–Hf259": 2.25, "Hf178–O204": 2.23, "Si214–O291": 1.64, "Hf218–O251": 2.61, "Hf258–O291": 1.91}, "broken_bonds_angstrom": {"O162–Si214": 4.82, "Hf258–O279": 3.06}}, {"eV_higher": 0.51, "net_spin_moment_mu_B": 0, "new_bonds_angstrom": {"O129–Hf249": 2.6, "O162–O182": 1.48, "O162–Hf238": 2.31, "O162–Hf259": 2.09, "Si214–O291": 1.63, "Hf258–O291": 1.92}, "broken_bonds_angstrom": {"O162–Si214": 3.79, "O162–Hf258": 3.05}}, {"eV_higher": 0.96, "net_spin_moment_mu_B": 0, "new_bonds_angstrom": {"O162–O291": 1.51, "Si214–O291": 1.7, "Hf258–O291": 2.17}, "broken_bonds_angstrom": {"O162–Si214": 2.48}}, {"eV_higher": 1.13, "net_spin_moment_mu_B": 0, "new_bonds_angstrom": {"O162–O291": 1.5, "Hf258–O291": 1.99}}, {"eV_higher": 1.53, "net_spin_moment_mu_B": 0, "new_bonds_angstrom": {"O162–O291": 1.44, "Si214–O291": 1.67, "O221–Hf258": 2.48}, "broken_bonds_angstrom": {"O162–Si214": 2.41}}, {"eV_higher": 1.83, "net_spin_moment_mu_B": 0, "new_bonds_angstrom": {"O138–O291": 1.48, "Si214–O291": 1.65}, "broken_bonds_angstrom": {"O138–Si214": 2.44}}]}}, {"charge": "−2", "formation_energy_eV": {"HSE06": 0.51, "HISS": 0.87, "r²SCAN": -0.33}, "in_HSE06": {"net_spin_moment_mu_B": 0, "atoms": [{"atom": "O291", "bonds_angstrom": {"Si197": 1.894, "Hf268": 2.102, "Hf249": 2.181}, "bond_angles_degrees": [102.6, 107.1, 146.2], "iao_charge": -0.85}, {"atom": "O128", "bonds_angstrom": {"Hf259": 2.054, "Hf145": 2.058, "Hf285": 2.137}, "bond_angles_degrees": [103.4, 103.7, 110.3], "iao_charge": -0.76, "iao_charge_in_the_clean_stack": -0.77}, {"atom": "Hf268", "bonds_angstrom": {"O130": 1.898, "O291": 2.102, "O222": 2.124, "O236": 2.136, "O266": 2.22, "O181": 2.241}, "iao_charge": 1.59, "iao_charge_in_the_clean_stack": 1.58}, {"atom": "O135", "bonds_angstrom": {"Hf194": 1.968, "Hf265": 2.011}, "bond_angles_degrees": [112.9], "iao_charge": -0.76, "iao_charge_in_the_clean_stack": -0.78}, {"atom": "Hf218", "bonds_angstrom": {"O204": 1.924, "O221": 1.955, "O173": 2.0, "O160": 2.197, "O131": 2.222}, "iao_charge": 1.53, "iao_charge_in_the_clean_stack": 1.53}, {"atom": "O157", "bonds_angstrom": {"Hf258": 1.985, "Hf255": 2.142, "Hf188": 2.186}, "bond_angles_degrees": [91.3, 117.9, 145.8], "iao_charge": -0.78, "iao_charge_in_the_clean_stack": -0.81}, {"atom": "Hf276", "bonds_angstrom": {"O233": 1.957, "O149": 2.092, "O236": 2.108, "O244": 2.139, "O207": 2.158, "O158": 2.172}, "iao_charge": 1.54, "iao_charge_in_the_clean_stack": 1.57}, {"atom": "O233", "bonds_angstrom": {"Hf276": 1.957, "Hf188": 2.11, "Hf255": 2.304}, "bond_angles_degrees": [88.9, 97.1, 133.5], "iao_charge": -0.78, "iao_charge_in_the_clean_stack": -0.79}], "new_bonds_angstrom": {"Si197–O291": 1.89, "O222–Hf263": 2.24, "O233–Hf255": 2.3, "Hf249–O291": 2.18, "O266–Hf268": 2.22, "Hf268–O291": 2.1}, "broken_bonds_angstrom": {"O128–Hf268": 2.96, "O135–Hf218": 2.84, "O157–Hf276": 3.31, "O233–Hf268": 3.62}, "largest_move_of_a_host_atom_angstrom": {"within 5 Å": 0.86, "beyond": 0.79}, "localised_orbitals": [{"eV": -2.52, "spin": "both", "filling": 1.0, "share_on_the_near_atoms": 0.64, "largest_shares": {"O291": 0.33, "O154": 0.13, "O279": 0.06}}], "included_correction_for_periodic_images_eV": -0.15, "near_atoms_angstrom": {"O162": [0.02, 0.14, 0.0], "Si214": [0.66, -0.29, 1.42], "Hf258": [-0.69, 0.19, -1.79], "O261": [0.06, -1.73, 1.85], "O139": [2.25, -0.44, 1.31], "O138": [0.26, 0.73, 2.6], "O158": [0.54, -1.45, -2.47], "O157": [-2.13, -1.17, -1.9], "O279": [-2.19, 1.67, -1.5], "O191": [-0.02, 1.95, -2.76], "O154": [-2.07, 2.57, 0.93], "Si200": [-3.06, 1.9, -0.13], "O201": [-2.99, -1.94, 0.71], "O271": [-3.62, 0.5, 0.39], "O156": [3.52, -0.51, -1.16], "Si192": [0.79, 2.18, 3.13], "O291": [0.08, 3.89, 0.73], "Hf188": [-2.99, -2.97, -1.0], "Hf249": [2.24, 3.7, 0.51], "Si197": [-1.41, 3.71, 1.88], "O181": [-1.65, -4.27, 0.06], "Hf259": [1.57, 3.44, -2.8], "Hf276": [-0.08, -3.36, -3.32], "Hf285": [-1.71, 3.26, -2.99], "O236": [0.42, -4.53, -1.64], "O233": [-1.93, -3.57, -2.72], "O221": [-2.96, 0.14, -4.09], "O222": [1.38, 4.73, -1.17], "Hf255": [-2.81, -1.76, -3.84], "O130": [-1.9, 4.54, -1.51], "O244": [-1.02, -2.08, -4.76], "O207": [2.06, -3.58, -3.39], "Hf268": [-0.53, 5.44, -0.56], "O128": [-0.06, 4.57, -3.34], "O266": [-1.49, 5.34, 1.44], "O204": [-3.61, 3.08, -3.58], "O173": [-5.28, 0.99, -2.81], "Hf218": [-4.3, 1.51, -4.47], "O149": [0.3, -4.69, -4.88], "O131": [-2.88, 1.58, -6.18], "O160": [4.62, 1.12, -5.36], "Hf145": [0.21, 4.85, -5.36], "Hf194": [-2.5, 3.53, -6.84], "O135": [-4.37, 3.71, -6.27], "Hf265": [-5.02, 5.61, -6.31]}}, "change of HSE06's formation energy in a cell of twice the area, eV": 0.02, "higher_forms_without_the_electronic_search": {"r²SCAN": [{"eV_higher": 0.79, "net_spin_moment_mu_B": 0, "new_bonds_angstrom": {"Si197–O291": 1.73, "O222–Hf263": 2.52, "Hf249–O291": 1.99, "O266–Hf268": 2.5}, "broken_bonds_angstrom": {"Hf249–O269": 3.15}}, {"eV_higher": 1.01, "net_spin_moment_mu_B": 0, "new_bonds_angstrom": {"Si192–O291": 1.84, "Si214–O291": 1.89, "Hf249–O291": 2.02}, "broken_bonds_angstrom": {"Hf249–O269": 2.83}}]}}], "to_add_to_HSE06's_formation_energies_eV": {"with O from amorphous HfO₂ that is in equilibrium with the element Hf": 5.2, "with O from amorphous SiO₂ that is in equilibrium with the element Si": 4.29}, "charges_tried_and_not_held": {"HSE06": {"+1": "a hole lay in the stack's own filled states, wholly or in part", "−1": "a hole lay in the stack's own filled states, wholly or in part"}, "r²SCAN": {"+1": "a hole lay in the stack's own filled states, wholly or in part", "−1": "a hole lay in the stack's own filled states, wholly or in part"}}, "agreement_of_the_functionals": {"formation_energies_of_one_sign": "1 of 2"}, "run_times": ["r²SCAN relaxation in our DFT code (290 atoms): 198 s on 16 vCPUs (AMD EPYC).", "search of the defect's forms with the learned potential PET-MAD, 2 runs (291 atoms): 764 to 921 s each on 16 vCPUs (AMD EPYC).", "r²SCAN single point with a search for lower states in our DFT code (290 atoms): 184 s on 32 vCPUs (AMD EPYC).", "r²SCAN rough single points on the proposed forms in our DFT code, 5 runs (291 atoms): 283 to 382 s each on 16 vCPUs (AMD EPYC 9755, Intel Xeon 6975P-C).", "r²SCAN relaxation in our DFT code, 21 runs (290 to 291 atoms): 15 to 30 s each on one H100.", "relaxations with a learned potential, and not DFT, 4 runs (291 atoms): 12 to 27 s each on one shared H100.", "r²SCAN single point with a search for lower states in our DFT code, 2 runs (291 atoms): 20 to 21 s each on one H100.", "HSE06 relaxation in our DFT code (290 atoms): 464 s on 32 vCPUs (AMD EPYC).", "HSE06 single point with a search for lower states in our DFT code (290 atoms): 86 s on one H200.", "HSE06 relaxation in our DFT code, 7 runs (291 to 581 atoms): 27 to 124 s each on one H100.", "HSE06 single point with a search for lower states in our DFT code, 2 runs (291 atoms): 71 to 73 s each on one H100.", "HISS single point with a search for lower states in our DFT code, 2 runs (291 atoms): 91 to 94 s each on one H100.", "HISS single point with a search for lower states in our DFT code (290 atoms): 100 s on one H200.", "TASK single point with a search for lower states in our DFT code, 2 runs (291 atoms): 20 to 21 s each on one H100.", "TASK single point with a search for lower states in our DFT code (290 atoms): 185 s on 32 vCPUs (AMD EPYC)."]}